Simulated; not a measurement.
{"formula": "In2As", "space_group": "P-3m1", "property": "orbital make-up of the electronic states", "method": {"name": "r²SCAN+rVV10, with Löwdin's projections of the states", "program": "our DFT code", "known_error": "In our tests on 61 crystals, our DFT code and VASP agreed within 0.05 eV on a centre and 1 point on a share nine times in ten, but another choice of orbitals often changes a share by 10 to 60% of itself, and typically moves a centre by 0.1 eV, or by 0.3 for an early metal's d and 0.7 for a metal's p."}, "notes": ["Our DFT code projects the states on free atoms' orbitals, made orthogonal by Löwdin's method, and our own script averages over energy, so counts and shares are approximate.", "A shell's centre is the mean energy of the middle 80% of its filled states, over all its element's atoms, and its marks are the means around their 10% and 90% points. Its count includes its share of the bonds, so a formally empty shell has one too.", "Energies are from the Fermi level, and states are counted down to −17 eV. A shell may have gaps between its marks, so its centre is a mean and needn't be a level. Weight in a distant band can pull a mark far out, and the centre too.", "Densities of states are of both spins, and are converged to about 5%, except beside narrow peaks and in dips. Those at the Fermi level are averaged over about 0.1 eV, so beside a steep edge they take in its tail.", "The rest of the states lies in shells that aren't named, such as most elements' outer s, or in no orbital, as between the atoms.", "These states are calculated without spin–orbit coupling, which would split In 5p."], "values": {"filled_shells": {"In 5s": {"electrons_per_atom": 1.2, "centre_eV": -4.86, "lower_mark_eV": -8.6, "upper_mark_eV": -1.2}, "In 5p": {"electrons_per_atom": 1.6, "centre_eV": null, "lower_mark_eV": null, "upper_mark_eV": -0.8}, "As 4s": {"electrons_per_atom": 1.6, "centre_eV": -10.64, "lower_mark_eV": -12.6, "upper_mark_eV": -4.9}, "As 4p": {"electrons_per_atom": 3.7, "centre_eV": -2.99, "lower_mark_eV": -6.3, "upper_mark_eV": -0.8}}, "states_at_the_fermi_level_per_eV_per_atom": 0.3, "mean_states_per_eV_per_atom_in_ranges_from_the_fermi_level": {"−1.5 to 0 eV": 0.42, "−0.3 to 0 eV": 0.33, "0 to 0.3 eV": 0.26, "0 to 1.5 eV": 0.29}, "shares_at_the_fermi_level_percent": {"In 5p": 39, "As 4p": 30, "In 5s": 26, "As 4s": 3, "the rest": 2}, "states_at_the_fermi_level_per_eV_per_atom_of_its_element": {"In 5s": 0.11, "In 5p": 0.17, "As 4s": 0.03, "As 4p": 0.27}}, "structure": {"cell": {"a": 4.058, "c": 5.235}, "sites": [["In", "2d", "1/3", "2/3", 0.2969], ["As", "1a", 0, 0, 0]], "relaxed_in": "r²SCAN+rVV10", "starting_structure": "a calculated one from the Alexandria database"}, "ground_state": {"method": "r²SCAN+rVV10", "program": "our DFT code", "energy_above_hull_meV_per_atom": 68, "magnetic_order": "none"}, "notes_on_the_results": {"notes": ["Part of In 5p lies far down, among the s bands, which pull its lower mark down to −11.0 eV, and can pull its centre too, which comes out at −4.03 eV, so neither is given as a value.", "Within 1.5 eV of the Fermi level the density of states, per eV and atom and averaged over about 0.1 eV, is highest (0.59) at the lower end of that range. Within 1.5 eV of the Fermi level it is lowest (0.26) at +0.45 eV."]}, "run_times": {"this_property": ["Our DFT code, r²SCAN+rVV10 single point with density of states (3 atoms, 700 k-points, 4,693-point k-mesh for the density of states): 20 s on 4 vCPUs (AMD EPYC)."]}}